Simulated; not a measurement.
{"formula": "Mg2SbN3", "space_group": "Cmc2_1", "property": "point defect", "of": {"defect": "interstitial N"}, "method": {"name": "r²SCAN supercell at one k-point, searched from several starting structures in PBEsol, relaxed in VASP, given its energies by single points in our DFT code, corrected for its size, and set against HSE06's band edges", "program": "VASP 6.6.1 for the supercells' structures, with our DFT code for their energies, our DFT code for the band edges and the permittivity, and pydefect 0.10.1 for the correction", "known_error": "This sort of defect wasn't checked systematically, but donors' levels deeper than 0.1 eV were 0.4 eV from measured ones on average, and anion vacancies' 0.6 eV, and localised holes were up to 0.8 eV too deep; formation energies were 0.5 eV off for Schottky and Frenkel pairs, nearly all in halides, and a like calculation of neutral oxygen vacancies was 0.8 eV off. All those tests but the oxygen vacancies' had VASP's energies for the supercells, and not our DFT code's. The cells weren't relaxed again in our DFT code, which would usually change the energies only slightly. A capture's relaxation and emission peak are more sensitive to that."}, "notes": ["Charges from +3 to −3 were calculated, in a supercell of 72 atoms whose images lie 10.3 Å apart. There, at one mean-value k-point, away from Γ, VASP relaxed 25 defect structures with PBEsol, and then, with r²SCAN, the best at each charge that the defect held. A relaxation stops, often at its first step in the second functional, once it is predicted to gain under 4 meV more in the first or 8 meV in the second, and that gain is counted. One that runs out of steps may have up to 50 meV left. The size correction (after Kumagai and Oba) uses a static permittivity of 8.1 to 10.4 by axis.", "The remaining notes are on the crystal's structure and ground state.", "The gap in r²SCAN is typically 20 to 30% too narrow, by our tests."], "caution": "Some of these results are doubtful; see the notes after them.", "values": {"host_band_gap_eV": 2.7, "stable_charges": [3, 2, 1, 0, -1], "further_charges_may_be_stable": true, "transition_levels": [{"charges": "+3/+2", "above_valence_band_eV": 0.66, "below_conduction_band_eV": 2.04}, {"charges": "+2/+1", "above_valence_band_eV": 0.72, "below_conduction_band_eV": 1.98}, {"charges": "+1/0", "above_valence_band_eV": null, "below_conduction_band_eV": null}, {"charges": "0/-1", "above_valence_band_eV": 2.44, "below_conduction_band_eV": 0.27, "kind": "hole localised at the defect"}], "formation_energy_with_fermi_level_at_valence_band_top_eV": {"+3": 0.86, "+2": 1.52, "+1": 2.25, "0": 3.36, "-1": 5.8}, "formation_energy_with_fermi_level_in_mid_gap_eV": 3.36, "growth_for_these_energies": {"chemical_potentials_from_elements_at_0_K_eV": {"N": -0.07}, "in_equilibrium_with": ["elemental Sb", "solid Mg₃N₂ from the Materials Project"]}, "unpaired_electrons": {"+3": 0, "+2": 1, "+1": null, "0": 1, "-1": 0}, "capture_of_a_carrier": {"charge_before": 2, "captures": "electron", "zero_phonon_line_eV": 1.98, "relaxation_energy_eV": null, "mean_phonon_energy_meV": null, "huang_rhys_factor": null, "classical_barrier_to_nonradiative_capture_eV": null, "emission_peak_if_radiative_eV": null, "emission_width_at_300_K_eV": null}}, "structure": {"cell": {"a": 10.257, "b": 5.897, "c": 5.357}, "sites": [["Mg", "8b", 0.1703, 0.1622, 0], ["Sb", "4a", 0, 0.3244, 0.4942], ["N", "4a", 0, 0.347, 0.8752], ["N", "8b", 0.1606, 0.1745, 0.3893]], "relaxed_in": "r²SCAN", "starting_structure": "a calculated one from the Materials Project"}, "ground_state": {"method": "r²SCAN", "program": "our DFT code", "energy_above_hull_meV_per_atom": 0, "magnetic_order": "none"}, "notes_on_the_results": {"notes": ["Aligned by the mean electrostatic potential, HSE06's valence-band top lies 0.56 eV below r²SCAN's, and its conduction-band bottom 0.16 eV above r²SCAN's, whose gap is 1.99 eV with the supercell's settings. These values leave out spin–orbit coupling, which hardly changes the ground state's gap. Unless it is said below, a deep level stays put while those edges move, so its depth changes by that edge's shift.", "The formation energies and levels are from single points in our DFT code with r²SCAN, at the same k-point, on the structures that VASP relaxed: the perfect cell's and the defect's at charges of +3, +2, +1, 0, −1, −2 and −3, and also as the trapped hole distorts it. The elements' energies are our DFT code's too, as the chemical potentials are. The structures, the spins, the orbitals that decide which states count and the relaxation that follows a capture are VASP's. So are r²SCAN's own gap and band edges above.", "The level (+1/0) isn't settled, since if the localised hole comes out too deep, it comes out too near the valence band. The crossing (+1/−1) doesn't depend on that, and lies 1.78 eV above the valence-band top. At the level (0/−1) the hole is localised on and around one N (one with 2 Mg and 1 Sb neighbours). Its energy is taken from the orbital that it empties, in the distorted cell with that orbital filled, since r²SCAN would spread it out, and moves with the valence-band top from r²SCAN to HSE06.", "At a charge of −1, it has 1 N at 1.44 Å. At a charge of +1, with two unpaired electrons and 72% of the atoms' spin on two N, it has 1 N at 1.29 Å. At a charge of +2, with one unpaired electron and 57% of the atoms' spin on one N, it has 2 N at 1.43 Å, and one Mg atom has moved 0.9 Å away from it. At a charge of +3, it has 2 N at 1.33 Å, and one Mg atom has moved 0.9 Å away from it. At a charge of 0 the defect has the localised hole. 38% of its orbital is on one N, with 36% on another N nearby. The first N's bond to Sb, of 1.99 Å, lengthens by 0.05 Å, and its 2 bonds to Mg, of 2.00 to 2.28 Å, lengthen by between 0.01 and 0.08 Å.", "By these energies the crystal can't form from N₂ at 1000 K and 1 bar (−1.03 eV for N), so the growth that needs the least of that gas is taken, whether or not it is the best. From its element at 0 K, whatever else that would form, it costs 0.07 eV less.", "At a charge of +2 the defect can capture an electron from the conduction-band bottom, which frees 1.98 eV. The energy that the atoms then give to phonons is uncertain, since before they move the captured carrier may lie partly in a band, so it isn't given, and nor is what follows from it. Any error in HSE06's gap passes into these energies.", "The spin isn't settled, since with no unpaired electrons the charge of +1 lies only about 0.02 eV higher than with two. The search stops at a charge of +3, though the defect has more electrons to lose. So a level may be missing, and the formation energy too high where the Fermi level is low.", "These numbers aren't settled, and are only for information. Counted from the valence-band top, the runs put the level (+1/0) at 1.12 eV.", "With the Fermi level at the valence-band top, the formation energy is 10.18 eV at a charge of −2 and 13.44 eV at −3. By these runs those charges are never stable, and in a larger cell the defect may not keep them.", "The size correction reaches 2.2 eV, so the energy at a charge of +3 is less sure. The charge +2 is stable by only 0.03 eV, which is within this method's error, so it may not be stable at all. Each charge's spin was chosen at a k-point that splits degenerate levels, and in PBEsol unless another came close there, so a higher one may be the true one. Only its likeliest places were calculated, so a lower one may have been missed. Only the nearest neighbours are listed, so longer bonds may be left out. HSE06 often makes so wide a gap too narrow, by a few tenths of an eV or, in the widest, by over 2 eV, so levels may lie further from one edge or both than is given, and one just inside the true gap may be missed. The edges' error also passes into the formation energies of charged states, and of those with a shallow or localised carrier.", "The remaining notes are on the crystal's structure and ground state.", "An estimate puts this formula's other structure higher. It rests on a stored DFT result in our DFT code's r²SCAN+rVV10, shifted by a fit to the scale of our DFT code's r²SCAN. Only the shift depends on a structure that a learned potential relaxed."]}, "run_times": {"this_property": ["Our DFT code, r²SCAN single point, 10 runs: from 8 s (12 atoms, 72 k-points) to 97 s (73 atoms, 1 k-point, spin-polarised, charged cell) on 4 vCPUs, summing to 7.3 min.", "Our DFT code, HSE06 single point with band energies (12 atoms, 64 k-points, bands at 2 k-points): 38 s on 16 vCPUs (AMD EPYC).", "Our DFT code, r²SCAN single point with band energies, 2 runs (12 atoms, 150 k-points): 11 s (bands at 4 k-points) and 23 s (bands at 16 k-points) on 4 vCPUs.", "Our DFT code, r²SCAN DFPT Γ-point phonons, permittivity and Born charges with their ground state (12 atoms, 96 k-points, further k-points of its own for the field's response): 3.0 min on 4 vCPUs (Intel Xeon Platinum 8488C).", "pydefect, finite-size charge corrections, 40 runs: 2 to 4 s each on 4 vCPUs (AMD EPYC), summing to 93 s.", "Its runs, timed or not, include those on the perfect crystal, and any on an element, but not those behind its hull of competing phases."]}}